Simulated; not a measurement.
{"formula": "GdTbCu2O2Te2", "space_group": "P4mm", "property": "refractive index and optical absorption", "method": {"name": "r²SCAN by independent particles, moved to HSE06's gap, without excitons, local fields, phonons or spin–orbit coupling", "program": "our DFT code", "known_error": "We have no test on magnets or with 4f electrons held in the core, and in our tests on 54 other crystals with direct gaps over 1.2 eV, it missed the refractive index measured below the gap by 3% on average."}, "notes": ["The onsets share the error of HSE06's gap. In our tests on 80 compounds of Cu or Ag, HSE06 missed the measured gap by 0.35 eV on average, and was usually too narrow.", "The remaining notes are on the crystal's structure and ground state.", "Tb is calculated as trivalent, with its 4f electrons held in the core, so their moment and levels are left out. Its PAW file is pslibrary's, regenerated with an added f projector that was set by agreement with VASP.", "Tb's filled 4f level can really lie above the anions' bands, and narrow the gap greatly.", "The gap in r²SCAN is typically 20 to 30% too narrow, by our tests.", "With spin–orbit coupling a gap in r²SCAN is usually too narrow, so it needn't be nearer the real one than the gap without.", "The ground state's values with spin–orbit coupling are our DFT code's without it, plus the changes that VASP finds in r²SCAN, since our DFT code can't add it with our PAW files that hold 4f electrons in the core.", "r²SCAN can choose the wrong magnetic order, or give one to a crystal that really has none."], "caution": "Some of these results are doubtful; see the notes after them.", "structure": {"cell": {"a": 4.006, "c": 9.381}, "sites": [["Gd", "1a", 0, 0, 0], ["Tb", "1b", 0.5, 0.5, 0.2337], ["Cu", "2c", 0.5, 0, 0.6175], ["O", "2c", 0.5, 0, 0.1192], ["Te", "1a", 0, 0, 0.4331], ["Te", "1b", 0.5, 0.5, 0.8018]], "relaxed_in": "r²SCAN", "starting_structure": "a calculated one from the Open Quantum Materials Database"}, "values": {"refractive_index_at_long_wavelengths": 2.8, "electronic_permittivity": 7.83, "refractive_index_at_589_nm": 3.08, "refractive_index_at_589_nm_by_polarisation": {"across c": 3.11, "along c": 3.03}, "birefringence_at_long_wavelengths": 0.033, "birefringence_at_589_nm": 0.075, "abbe_number": null, "onset_of_direct_absorption_at_1_per_μm_eV": 2.37, "onset_above_band_gap_eV": 0.19, "onset_of_direct_absorption_at_10_per_μm_eV": 3.24, "direct_absorption_at_589_nm_per_μm": 0, "efficiency_of_an_ideal_solar_cell_0.5_μm_thick_by_direct_absorption_percent": 14.4}, "ground_state": {"method": "r²SCAN", "program": "our DFT code", "energy_above_hull_meV_per_atom": 37, "magnetic_order_without_the_4f_moments_of_Tb": "antiferromagnetic"}, "notes_on_the_results": {"notes": ["Every transition is moved up by 0.57 eV, which makes the least direct gap 2.18 eV, as in HSE06. That is also its band gap.", "The transition across r²SCAN's least direct gap is forbidden or nearly so: its Kane energy 2|p|²/m is under 0.01 eV. The first transition at that point whose mean Kane energy is 1 eV or more lies 1.06 eV higher.", "Some polarisation reaches 1 per μm at 2.36 eV, and at 2.48 eV all of them do, a spread of 0.13 eV. By axis, it is first reached at 2.36 eV across c and 2.48 eV along c.", "Up to 9 eV, the mean ε₂, smoothed by 0.1 eV, has peaks of 8.4 at 3.6 eV, 16 at 4.5 eV and 11 at 7.0 eV.", "The mean index rises by 0.2409 from 656 to 486 nm, for an Abbe number of 8.7, which doesn't count, since the crystal absorbs at or near those wavelengths.", "Sunlight (AM1.5G) offers 10.9 mA/cm² above the band gap of 2.18 eV, of which a film 500 nm thick on a mirror, with no reflection at its front, absorbs 8.4. With only the radiative loss of a perfect absorber with that gap, a film's efficiency would be 14.4%.", "In a magnet one shift for all transitions is crude, and those within an ion's own shell, which colour many such crystals, are missing. If p, d or f levels of Te form a band edge, spin–orbit coupling mixes them, which can brighten a weak or forbidden transition, though not one that parity forbids, and can shrink the spread between polarisations. The 4f electrons of Tb are held in the core, so every transition from or to them is missing, and the real crystal can absorb light below these onsets. r²SCAN misplaces the f levels of Gd, so the transitions from or to them are unreliable.", "Spin–orbit coupling, which is left out, narrows the band gap by an estimated 0.22 eV, and may move the onsets by as much. The absorption at 589 nm could then be much stronger.", "The remaining notes are on the crystal's structure and ground state.", "The ground state's band edges weren't searched for again with spin–orbit coupling, so its gap with that may be too wide."]}, "run_times": {"this_property": ["Our DFT code, HSE06 single point with band energies (16 atoms, 32 k-points, bands at 1 k-point, spin-polarised): 4.2 min on 16 vCPUs (Intel Xeon).", "Our DFT code, r²SCAN single point with independent-particle optics (16 atoms, 128 k-points, 205 bands, k·p interpolation between the k-points, spin-polarised): 3.2 min on 4 vCPUs (AMD EPYC).", "Our DFT code, r²SCAN single point with independent-particle optics (16 atoms, 128 k-points, 1 k-point for the optics, 60 empty bands, spin-polarised): 2.2 min on 4 vCPUs (AMD EPYC).", "Together these used 89 vCPU-minutes."]}}